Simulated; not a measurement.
{"series": "Core levels of the products of the adsorption of RuO4 on H-ended (100) faces", "what_changes": "the semiconductor", "about": "These values are gathered from the members' own records, and the series may have further members that aren't given here. A pair of members is compared in the methods that have both. The methods disagree on it if two put it in opposite orders, each by more than any stated margin, and it's otherwise too close to tell if one is within that margin. Signs are counted likewise. A percentage is null where the mean size is within the margin. Agreement between methods doesn't show that they're right.", "quantities": [{"quantity": "Ru 3d5/2 binding energy from the clean face's vacuum level, in eV", "methods_and_checks": ["Plane-wave PAW DFT in VASP 6.6.1, as the difference of total energies with and without a core hole, corrected on a surface for the hole's periodic images. Each functional takes the same structure, which r²SCAN+rVV10 in our DFT code relaxed, mostly from a learned potential's proposal. Each element's binding energies are tied to one measured line, so the functionals' agreement on their size shows little, and it's their changes between members that test them. The runs have a frozen core, and on our test molecules r²SCAN's 2p shifts of Al, Si, P and S were on average 6 to 7% larger than all-electron PySCF's, by up to 0.6 eV, and some metals' were off by as large a share or more. A small shift whose initial- and final-state parts nearly cancel can be off by a larger one. A member with unlike atoms of an element gives the sort that its note names. Unless the quantity names an element, that atom can be of another element from one member to the next, as the one that binds comes first. Outside metals each face has its own zero, its vacuum level, so a change of binding energy between faces includes that of their potentials, and spectra wouldn't show it as it stands. Members can differ in their site and coverage, and their own records have the known errors."], "members": [{"member": "Si(100)-(2×1), with one H on each dimer atom", "note": "3d5/2 of Ru in O3Ru, bonded to 3 O, and to 2 Si of the surface; its own record has a doubt; its sort is unchecked against measurements. Its energy was slow to settle, probably as electrons drifted into a level that the hole pulls down, so every functional's value may include some or all of that transfer.", "r²SCAN": 284.45, "HSE06": 284.4, "PBEsol": 284.24}, {"member": "Si₀.₅Ge₀.₅(100)-(2×1), with one H on each dimer atom", "note": "3d5/2 of Ru in O3Ru, bonded to 3 O, and to Ge of the surface; its own record has a doubt; its sort is unchecked against measurements. Its energy was slow to settle, probably as electrons drifted into a level that the hole pulls down, so every functional's value may include some or all of that transfer.", "HSE06": 288.16, "PBEsol": 287.34}, {"member": "Ge(100)-(2×1), with one H on each dimer atom", "note": "3d5/2 of Ru in HO3Ru, bonded to 3 O, and to 2 Ge of the surface; its own record has a doubt; its sort is unchecked against measurements. Its energy was slow to settle, probably as electrons drifted into a level that the hole pulls down, so every functional's value may include some or all of that transfer.", "r²SCAN": 286.9, "HSE06": 287.1, "PBEsol": 286.49}]}, {"quantity": "shift from free RuO4's Ru bonded to 4 O, in eV", "methods_and_checks": ["Plane-wave PAW DFT in VASP 6.6.1, as the difference of total energies with and without a core hole, corrected on a surface for the hole's periodic images. Each functional takes the same structure, which r²SCAN+rVV10 in our DFT code relaxed, mostly from a learned potential's proposal. Each element's binding energies are tied to one measured line, so the functionals' agreement on their size shows little, and it's their changes between members that test them. The runs have a frozen core, and on our test molecules r²SCAN's 2p shifts of Al, Si, P and S were on average 6 to 7% larger than all-electron PySCF's, by up to 0.6 eV, and some metals' were off by as large a share or more. A small shift whose initial- and final-state parts nearly cancel can be off by a larger one. A member with unlike atoms of an element gives the sort that its note names. Unless the quantity names an element, that atom can be of another element from one member to the next, as the one that binds comes first. Outside metals each face has its own zero, its vacuum level, so a change of binding energy between faces includes that of their potentials, and spectra wouldn't show it as it stands. Members can differ in their site and coverage, and their own records have the known errors."], "members": [{"member": "Si(100)-(2×1), with one H on each dimer atom", "note": "3d5/2 of Ru in O3Ru, bonded to 3 O, and to 2 Si of the surface; counted from free RuO4's Ru bonded to 4 O; its own record has a doubt; its sort is unchecked against measurements. Its energy was slow to settle, probably as electrons drifted into a level that the hole pulls down, so every functional's value may include some or all of that transfer.", "r²SCAN": -11.2, "HSE06": -11.82, "PBEsol": -10.6}, {"member": "Si₀.₅Ge₀.₅(100)-(2×1), with one H on each dimer atom", "note": "3d5/2 of Ru in O3Ru, bonded to 3 O, and to Ge of the surface; counted from free RuO4's Ru bonded to 4 O; its own record has a doubt; its sort is unchecked against measurements. Its energy was slow to settle, probably as electrons drifted into a level that the hole pulls down, so every functional's value may include some or all of that transfer.", "r²SCAN": -7.95, "HSE06": -8.05, "PBEsol": -7.5}, {"member": "Ge(100)-(2×1), with one H on each dimer atom", "note": "3d5/2 of Ru in HO3Ru, bonded to 3 O, and to 2 Ge of the surface; counted from free RuO4's Ru bonded to 4 O; its own record has a doubt; its sort is unchecked against measurements. Its energy was slow to settle, probably as electrons drifted into a level that the hole pulls down, so every functional's value may include some or all of that transfer.", "r²SCAN": -8.75, "HSE06": -9.11, "PBEsol": -8.36}], "agreement": {"margin": 0.1, "all methods": {"on_each_member's_sign": {"agree": 3, "disagree": 0}, "on_each_pair's_order": {"agree": 3, "disagree": 0}}, "HSE06 against r²SCAN": {"on_each_member's_sign": {"agree": 3, "disagree": 0}, "on_each_pair's_order": {"agree": 3, "disagree": 0}, "mean_difference": -0.36, "mean_absolute_difference_as_percent_of_the_mean_size": 3.9, "mean_absolute_difference_in_changes_between_members_as_percent_of_their_mean_size": 16.0}, "PBEsol against r²SCAN": {"on_each_member's_sign": {"agree": 3, "disagree": 0}, "on_each_pair's_order": {"agree": 3, "disagree": 0}, "mean_difference": 0.48, "mean_absolute_difference_as_percent_of_the_mean_size": 5.2, "mean_absolute_difference_in_changes_between_members_as_percent_of_their_mean_size": 6.5}}}, {"quantity": "O 1s binding energy from the clean face's vacuum level, in eV", "methods_and_checks": ["Plane-wave PAW DFT in VASP 6.6.1, as the difference of total energies with and without a core hole, corrected on a surface for the hole's periodic images. Each functional takes the same structure, which r²SCAN+rVV10 in our DFT code relaxed, mostly from a learned potential's proposal. Each element's binding energies are tied to one measured line, so the functionals' agreement on their size shows little, and it's their changes between members that test them. The runs have a frozen core, and on our test molecules r²SCAN's 2p shifts of Al, Si, P and S were on average 6 to 7% larger than all-electron PySCF's, by up to 0.6 eV, and some metals' were off by as large a share or more. A small shift whose initial- and final-state parts nearly cancel can be off by a larger one. A member with unlike atoms of an element gives the sort that its note names. Unless the quantity names an element, that atom can be of another element from one member to the next, as the one that binds comes first. Outside metals each face has its own zero, its vacuum level, so a change of binding energy between faces includes that of their potentials, and spectra wouldn't show it as it stands. Members can differ in their site and coverage, and their own records have the known errors."], "members": [{"member": "Si(100)-(2×1), with one H on each dimer atom", "note": "1s of O in O3Ru, bonded to Ru, and to 2 Si of the surface; its sort is unchecked against measurements", "r²SCAN": 536.28, "HSE06": 536.19, "PBEsol": 536.33}, {"member": "Si₀.₅Ge₀.₅(100)-(2×1), with one H on each dimer atom", "note": "1s of O, bonded to 2 Si of the surface; its sort is unchecked against measurements", "r²SCAN": 535.8, "HSE06": 535.69, "PBEsol": 535.83}, {"member": "Ge(100)-(2×1), with one H on each dimer atom", "note": "1s of O, bonded to 2 Ge of the surface; its sort is unchecked against measurements", "r²SCAN": 534.36, "HSE06": 534.27, "PBEsol": 534.49}], "agreement": {"margin": 0.1, "all methods": {"on_each_member's_sign": {"agree": 3, "disagree": 0}, "on_each_pair's_order": {"agree": 3, "disagree": 0}}, "HSE06 against r²SCAN": {"on_each_member's_sign": {"agree": 3, "disagree": 0}, "on_each_pair's_order": {"agree": 3, "disagree": 0}, "mean_difference": -0.0967, "mean_absolute_difference_as_percent_of_the_mean_size": 0.0, "mean_absolute_difference_in_changes_between_members_as_percent_of_their_mean_size": 1.0}, "PBEsol against r²SCAN": {"on_each_member's_sign": {"agree": 3, "disagree": 0}, "on_each_pair's_order": {"agree": 3, "disagree": 0}, "mean_difference": 0.07, "mean_absolute_difference_as_percent_of_the_mean_size": 0.0, "mean_absolute_difference_in_changes_between_members_as_percent_of_their_mean_size": 5.2}}}, {"quantity": "shift from free RuO4's O bonded to Ru, in eV", "methods_and_checks": ["Plane-wave PAW DFT in VASP 6.6.1, as the difference of total energies with and without a core hole, corrected on a surface for the hole's periodic images. Each functional takes the same structure, which r²SCAN+rVV10 in our DFT code relaxed, mostly from a learned potential's proposal. Each element's binding energies are tied to one measured line, so the functionals' agreement on their size shows little, and it's their changes between members that test them. The runs have a frozen core, and on our test molecules r²SCAN's 2p shifts of Al, Si, P and S were on average 6 to 7% larger than all-electron PySCF's, by up to 0.6 eV, and some metals' were off by as large a share or more. A small shift whose initial- and final-state parts nearly cancel can be off by a larger one. A member with unlike atoms of an element gives the sort that its note names. Unless the quantity names an element, that atom can be of another element from one member to the next, as the one that binds comes first. Outside metals each face has its own zero, its vacuum level, so a change of binding energy between faces includes that of their potentials, and spectra wouldn't show it as it stands. Members can differ in their site and coverage, and their own records have the known errors."], "members": [{"member": "Si(100)-(2×1), with one H on each dimer atom", "note": "1s of O in O3Ru, bonded to Ru, and to 2 Si of the surface; counted from free RuO4's O bonded to Ru; its sort is unchecked against measurements", "r²SCAN": -3.04, "HSE06": -3.19, "PBEsol": -3.09}, {"member": "Si₀.₅Ge₀.₅(100)-(2×1), with one H on each dimer atom", "note": "1s of O, bonded to 2 Si of the surface; counted from free RuO4's O bonded to Ru; its sort is unchecked against measurements", "r²SCAN": -3.51, "HSE06": -3.69, "PBEsol": -3.59}, {"member": "Ge(100)-(2×1), with one H on each dimer atom", "note": "1s of O, bonded to 2 Ge of the surface; counted from free RuO4's O bonded to Ru; its sort is unchecked against measurements", "r²SCAN": -4.96, "HSE06": -5.11, "PBEsol": -4.92}], "agreement": {"margin": 0.1, "all methods": {"on_each_member's_sign": {"agree": 3, "disagree": 0}, "on_each_pair's_order": {"agree": 3, "disagree": 0}}, "HSE06 against r²SCAN": {"on_each_member's_sign": {"agree": 3, "disagree": 0}, "on_each_pair's_order": {"agree": 3, "disagree": 0}, "mean_difference": -0.16, "mean_absolute_difference_as_percent_of_the_mean_size": 4.2, "mean_absolute_difference_in_changes_between_members_as_percent_of_their_mean_size": 1.6}, "PBEsol against r²SCAN": {"on_each_member's_sign": {"agree": 3, "disagree": 0}, "on_each_pair's_order": {"agree": 3, "disagree": 0}, "mean_difference": -0.03, "mean_absolute_difference_as_percent_of_the_mean_size": 1.5, "mean_absolute_difference_in_changes_between_members_as_percent_of_their_mean_size": 6.3}}}, {"quantity": "shift from the substrate's own line, of a surface atom that the species has changed, in eV", "methods_and_checks": ["Plane-wave PAW DFT in VASP 6.6.1, as the difference of total energies with and without a core hole, corrected on a surface for the hole's periodic images. Each functional takes the same structure, which r²SCAN+rVV10 in our DFT code relaxed, mostly from a learned potential's proposal. Each element's binding energies are tied to one measured line, so the functionals' agreement on their size shows little, and it's their changes between members that test them. The runs have a frozen core, and on our test molecules r²SCAN's 2p shifts of Al, Si, P and S were on average 6 to 7% larger than all-electron PySCF's, by up to 0.6 eV, and some metals' were off by as large a share or more. A small shift whose initial- and final-state parts nearly cancel can be off by a larger one. A member with unlike atoms of an element gives the sort that its note names. Unless the quantity names an element, that atom can be of another element from one member to the next, as the one that binds comes first. Outside metals each face has its own zero, its vacuum level, so a change of binding energy between faces includes that of their potentials, and spectra wouldn't show it as it stands. Members can differ in their site and coverage, and their own records have the known errors."], "members": [{"member": "Si(100)-(2×1), with one H on each dimer atom", "note": "2p3/2 of surface Si bonded to H and Si, and to 2 O of the species; its sort is unchecked against measurements", "r²SCAN": 1.81, "HSE06": 1.71, "PBEsol": 1.62}, {"member": "Si₀.₅Ge₀.₅(100)-(2×1), with one H on each dimer atom", "note": "2p3/2 of surface Si bonded to H and Ge, and to 2 O of the species; its sort is unchecked against measurements", "r²SCAN": 1.61, "HSE06": 1.56, "PBEsol": 1.39}, {"member": "Ge(100)-(2×1), with one H on each dimer atom", "note": "3d5/2 of surface Ge bonded to H and 2 Ge, and to O of the species; its sort is unchecked against measurements", "r²SCAN": 0.51, "HSE06": 0.51, "PBEsol": 0.45}], "agreement": {"margin": 0.1, "all methods": {"on_each_member's_sign": {"agree": 3, "disagree": 0}, "on_each_pair's_order": {"agree": 3, "disagree": 0}}, "HSE06 against r²SCAN": {"on_each_member's_sign": {"agree": 3, "disagree": 0}, "on_each_pair's_order": {"agree": 3, "disagree": 0}, "mean_difference": -0.05, "mean_absolute_difference_as_percent_of_the_mean_size": 3.8, "mean_absolute_difference_in_changes_between_members_as_percent_of_their_mean_size": 7.7}, "PBEsol against r²SCAN": {"on_each_member's_sign": {"agree": 3, "disagree": 0}, "on_each_pair's_order": {"agree": 3, "disagree": 0}, "mean_difference": -0.157, "mean_absolute_difference_as_percent_of_the_mean_size": 12.0, "mean_absolute_difference_in_changes_between_members_as_percent_of_their_mean_size": 12.3}}}]}